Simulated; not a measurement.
{"formula": "Cs4KCuSb2", "space_group": "R-3m", "property": "electric field gradients and quadrupole couplings", "method": {"name": "r²SCAN+rVV10", "program": "dft", "known_error": "In our tests on 74 crystals, 83 quadrupole couplings of various elements lay typically 10% from the measured ones, and within 25% four times in five, though small ones can be far off."}, "notes": ["The gradients are for atoms at rest. Vzz is the tensor's principal value of largest size. A coupling is the size of eQVzz/h, for the isotope's tabulated quadrupole moment Q (Stone, IAEA, INDC(NDS)-0833, 2021). A site's number counts its element's sites in the structure's order.", "Spin–orbit coupling is left out, which can move the gradients at and beside Sb. In our tests it moved some heavy elements' by next to nothing, and Bi's in Bi₂Se₃ by over half.", "The remaining notes are on the crystal's structure and ground state.", "Without spin–orbit coupling, a narrow gap in r²SCAN+rVV10 of a compound of Sb, Te, Hg or Tl can be too wide as well as too narrow."], "values": {"sites": {"Cs1": {"Vzz_1e21_V_per_m2": 6.7, "asymmetry": 0.0, "isotope": "133Cs", "quadrupole_coupling_size_MHz": 0.556, "highest_NQR_line_MHz": 0.119}, "Cs2": {"Vzz_1e21_V_per_m2": 4.6, "asymmetry": 0.0, "isotope": "133Cs", "quadrupole_coupling_size_MHz": 0.381, "highest_NQR_line_MHz": 0.082}, "K": {"Vzz_1e21_V_per_m2": -0.072, "asymmetry": 0.0, "isotope": "39K", "quadrupole_coupling_size_MHz": 0.105, "highest_NQR_line_MHz": 0.053}, "Cu": {"Vzz_1e21_V_per_m2": -8.52, "asymmetry": 0.0, "Vzz_axis": "along c (towards a neighbouring Sb)", "isotope": "63Cu", "quadrupole_coupling_size_MHz": 45.3, "highest_NQR_line_MHz": 22.7}, "Sb": {"Vzz_1e21_V_per_m2": 0.0}}}, "structure": {"cell": {"a": 6.358, "c": 28.998}, "sites": [["Cs", "6c", 0, 0, 0.1424], ["Cs", "6c", 0, 0, 0.2845], ["K", "3a", 0, 0, 0], ["Cu", "3b", 0, 0, 0.5], ["Sb", "6c", 0, 0, 0.4144]], "relaxed_in": "r²SCAN+rVV10", "starting_structure": "a calculated one from the Open Quantum Materials Database"}, "ground_state": {"method": "r²SCAN+rVV10", "program": "dft", "energy_above_hull_meV_per_atom": 58, "magnetic_order": "none"}, "notes_on_the_results": {"notes": ["By Löwdin's projections, Cu's d orbitals hold 9.80 electrons, and dxy + dx²−y² − (dxz + dyz)/2 − dz² is +0.09, with z along the axis of Vzz. These counts move charge from anions to cations, so they compare only between sites with like neighbours, and to about 0.03 electron. A positive imbalance makes Vzz more positive, but uneven p orbitals, which aren't counted, often outweigh it.", "At Sb, Vzz is under 0.005 in size, and is counted as zero."]}, "run_times": {"this_property": ["r²SCAN+rVV10 single point with electric field gradients (8 atoms, 108 k-points): 48 s on 4 vCPUs (Intel Xeon).", "r²SCAN+rVV10 single point (8 atoms, 108 k-points): 56 s on 4 vCPUs (Intel Xeon).", "Together these used 6.9 vCPU-minutes."]}}